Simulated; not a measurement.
{"formula": "Nb12PtSn3", "space_group": "Pmmm", "property": "Bader charges", "method": {"name": "r²SCAN, with Bader's analysis of the density", "program": "our DFT code", "known_error": "In our tests on over 100 crystals, our DFT code's and VASP's mean charges of an element differed by 0.01 e in the median, and by about 0.3 e at most, in perchlorates, where our DFT code's match a calculation with all the electrons."}, "notes": ["Sites are numbered by element in the order of the structure's list, and are given only where an element's atoms differ by 0.05 e or more.", "A Bader charge is not an oxidation state: in a salt it's usually smaller, and in an alloy it also counts how the atoms share the space.", "Our own script averages the atoms' charges, and gives any maximum of the density on a bond between two like atoms of a non-metal or metalloid to those atoms.", "Electrons between the atoms, as in an electride, count as an atom's unless the density has a maximum there.", "The values leave out spin–orbit coupling."], "structure": {"cell": {"a": 5.24, "b": 5.272, "c": 10.587}, "sites": [["Nb", "2m", 0, 0.2564, 0], ["Nb", "2n", 0, 0.2428, 0.5], ["Nb", "2s", 0.5, 0, 0.1168], ["Nb", "2s", 0.5, 0, 0.3703], ["Nb", "4x", 0.2519, 0.5, 0.2446], ["Pt", "1f", 0.5, 0.5, 0], ["Sn", "1h", 0.5, 0.5, 0.5], ["Sn", "2q", 0, 0, 0.2504]], "relaxed_in": "r²SCAN", "starting_structure": "a calculated one, made by putting other elements into a structure from the Materials Project or the Crystallography Open Database and relaxing it with the learned potential PET-OMat"}, "values": {"mean_charges_e": {"Nb": 0.41, "Pt": -2.01, "Sn": -0.99}, "charges_of_unlike_sites_e": {"Nb1": 0.51, "Nb2": 0.33, "Nb3": 0.47, "Nb4": 0.36, "Nb5": 0.41}, "mean_basin_volumes_Å3": {"Nb": 16.9, "Pt": 23.4, "Sn": 22.2}}, "ground_state": {"method": "r²SCAN", "program": "our DFT code", "energy_above_hull_meV_per_atom": 10, "magnetic_order": "none"}, "run_times": {"this_property": ["Our DFT code, r²SCAN single point with Bader charges (16 atoms, 294 k-points): 23 s on 16 vCPUs (AMD EPYC)."]}}